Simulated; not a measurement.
{"formula": "Y3Ir2PtIn3", "space_group": "P-62m", "property": "orbital make-up of the electronic states", "method": {"name": "r²SCAN, with Löwdin's projections of the states", "program": "our DFT code", "known_error": "In our tests on 61 crystals, our DFT code and VASP agreed within 0.05 eV on a centre and 1 point on a share nine times in ten, but another choice of orbitals often changes a share by 10 to 60% of itself, and typically moves a centre by 0.1 eV, or by 0.3 for an early metal's d and 0.7 for a metal's p."}, "notes": ["Our DFT code projects the states on free atoms' orbitals, made orthogonal by Löwdin's method, and our own script averages over energy, so counts and shares are approximate.", "A shell's centre is the mean energy of the middle 80% of its filled states, over all its element's atoms, and its marks are the means around their 10% and 90% points. Its count includes its share of the bonds, so a formally empty shell has one too.", "Energies are from the Fermi level, and states are counted down to −12 eV, or −17 for Y 4d, In 5s and In 5p. A shell may have gaps between its marks, so its centre is a mean and needn't be a level. Weight in a distant band can pull a mark far out, and the centre too.", "Densities of states are of both spins, and are converged to about 5%, except beside narrow peaks and in dips. Those at the Fermi level are averaged over about 0.1 eV, so beside a steep edge they take in its tail.", "The rest of the states lies in shells that aren't named, such as most elements' outer s, or in no orbital, as between the atoms. Most metals' empty p shells aren't projected on, so their neighbours' counts and shares take in part of that weight.", "The d shell of Y is wide enough to take in part of the neighbours' states, so its weight in the filled states and at the Fermi level can be too high.", "These states are calculated without spin–orbit coupling, which would split In 5p, Ir 5d and Pt 5d."], "values": {"filled_shells": {"Y 4d": {"electrons_per_atom": 2.0, "centre_eV": -2.58, "lower_mark_eV": -5.6, "upper_mark_eV": -0.4}, "Ir 5d": {"electrons_per_atom": 8.2, "centre_eV": -2.34, "lower_mark_eV": -3.4, "upper_mark_eV": -1.2}, "Pt 5d": {"electrons_per_atom": 9.0, "centre_eV": -3.52, "lower_mark_eV": -4.8, "upper_mark_eV": -2.3}, "In 5s": {"electrons_per_atom": 1.1, "centre_eV": -6.11, "lower_mark_eV": -8.2, "upper_mark_eV": -1.9}, "In 5p": {"electrons_per_atom": 2.2, "centre_eV": -2.94, "lower_mark_eV": -6.0, "upper_mark_eV": -0.4}}, "states_at_the_fermi_level_per_eV_per_atom": 0.57, "mean_states_per_eV_per_atom_in_ranges_from_the_fermi_level": {"−1.5 to 0 eV": 0.51, "−0.3 to 0 eV": 0.59, "0 to 0.3 eV": 0.77, "0 to 1.5 eV": 0.45}, "shares_at_the_fermi_level_percent": {"Y 4d": 38, "In 5p": 30, "Ir 5d": 16, "Pt 5d": 4, "In 5s": 2, "the rest": 10}, "states_at_the_fermi_level_per_eV_per_atom_of_its_element": {"Y 4d": 0.65, "Ir 5d": 0.4, "Pt 5d": 0.2, "In 5s": 0.039, "In 5p": 0.52}}, "structure": {"cell": {"a": 7.508, "c": 3.936}, "sites": [["Y", "3f", 0.4089, 0, 0], ["Ir", "2d", "1/3", "2/3", 0.5], ["Pt", "1a", 0, 0, 0], ["In", "3g", 0.7412, 0, 0.5]], "relaxed_in": "r²SCAN", "starting_structure": "a calculated one from the Open Quantum Materials Database"}, "ground_state": {"method": "r²SCAN", "program": "our DFT code", "energy_above_hull_meV_per_atom": 6, "magnetic_order": "none"}, "notes_on_the_results": {"notes": ["Within 1.5 eV of the Fermi level the density of states, per eV and atom and averaged over about 0.1 eV, is highest (0.82) at +0.20 eV. It stays above half of that from −0.42 to +0.68 eV. Within 1.5 eV of the Fermi level it is lowest (0.22) at +1.35 eV."]}, "run_times": {"this_property": ["Our DFT code, r²SCAN single point with density of states (9 atoms, 324 k-points, 1,700-point k-mesh for the density of states): 19 s on 16 vCPUs (AMD EPYC)."]}}